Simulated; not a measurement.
{"formula": "RbCaF3", "space_group": "Pm-3m", "property": "the elastic constants, and the bulk, shear and Young's moduli, in a hybrid", "method": {"name": "small strains in a hybrid, starting from the crystal as relaxed in PBE0", "program": "dft", "run_in": "PBE0", "as_run": ["The DFT code strained the relaxed crystal in PBE0. Its stresses are corrected for a coarse k-mesh by runs of r²SCAN."], "in_general": "The crystal is strained slightly along each independent direction, in the hybrid that relaxed it and its own magnetic order. Each cell's atoms are relaxed on a coarse k-mesh, and r²SCAN's change of stress on a fine one corrects for that, except in a magnetic or correlated insulator, or where a strain nearly closes r²SCAN's gap. The moduli are Hill's means at 0 K. The DFT code relaxes the crystal and each strained cell's atoms, and gives the stresses. Our own scripts combine them and fit the constants."}, "notes": ["The DFT code strained the relaxed crystal in PBE0. Its stresses are corrected for a coarse k-mesh by runs of r²SCAN."], "structure": {"cell": {"a": 4.476}, "sites": [["Rb", "1a", 0, 0, 0], ["Ca", "1b", 0.5, 0.5, 0.5], ["F", "3c", 0, 0.5, 0.5]], "relaxed_in": "PBE0", "starting_structure": "a measured one from the Crystallography Open Database"}, "values": {"bulk_modulus_in_GPa": 51, "shear_modulus_in_GPa": 28, "Young's_modulus_in_GPa": 71}, "notes_on_the_results": {"notes": ["Elastic constants in GPa (atoms relaxed under strains of about 1%): C₁₁ = 109, C₁₂ = 21.7, C₄₄ = 20.8.", "A polycrystal, by Hill's mean: bulk modulus 50.9 GPa, shear modulus 28.2 GPa, Young's modulus 71.4 GPa, Poisson's ratio 0.27.", "Held at the hybrid's lattice and not its own, and with its atoms relaxed, r²SCAN gives a bulk modulus of 50.6 GPa and a shear modulus of 28.6 GPa."]}, "run_times": {"this_calculation": ["r²SCAN relaxation in a fixed cell for the elastic constants, 3 runs (5 atoms, 256 k-points, 1 step): 6 to 7 s each on 4 vCPUs (Intel Xeon), summing to 20 s.", "PBE0 relaxation in a fixed cell for the elastic constants, 2 runs (5 atoms, 32 k-points, 1 step): 5 to 6 s each on 16 vCPUs.", "r²SCAN single point for the elastic constants, 4 runs (5 atoms): from 3 s (32 k-points) to 5 s (256 k-points) on 4 vCPUs (Intel Xeon), summing to 16 s.", "Together these used 5.3 vCPU-minutes."]}}